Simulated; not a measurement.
{"formula": "SbSe", "space_group": "P-3m1", "property": "band gap", "method": {"name": "HSE06, without phonons or spin–orbit coupling, but for the values that name the coupling", "program": "dft", "known_error": "In our tests HSE06 closed several narrow gaps, of up to 0.3 eV, and an optical one of 0.75 eV. A zero can also be false where the real crystal has a lower symmetry."}, "notes": ["The calculation keeps the crystal's symmetry, so it could miss a gap that needs orbitals or charges to order, or atoms to pair."], "caution": "The crystal's structure or ground state is in some doubt; see the notes after the results.", "values": {"band_gap_eV": 0.0, "band_gap_with_spin_orbit_eV": 0.0}, "structure": {"cell": {"a": 4.076, "c": 23.393}, "sites": [["Sb", "2c", 0, 0, 0.1244], ["Sb", "2d", "1/3", "2/3", 0.2826], ["Sb", "2d", "1/3", "2/3", 0.5345], ["Se", "2c", 0, 0, 0.3483], ["Se", "2d", "1/3", "2/3", 0.0596], ["Se", "2d", "1/3", "2/3", 0.796]], "relaxed_in": "r²SCAN+rVV10", "starting_structure": "a calculated one, made by putting other elements into a structure from the Materials Project or the Crystallography Open Database and relaxing it with the learned potential PET-OMat"}, "ground_state": {"method": "r²SCAN+rVV10", "program": "dft", "energy_above_hull_meV_per_atom": 22, "band_gap_eV": 0.0, "band_gap_with_spin_orbit_eV": 0.0, "magnetic_order": "none"}, "notes_on_the_results": {"notes": ["The bands touch, cross or nearly do, so any gap is under 0.05 eV.", "The band edges aren't followed once the gap has closed, so how far the bands overlap or have crossed is unknown.", "When HSE06 is made self-consistent with spin–orbit coupling, any gap is still under 0.05 eV.", "The remaining notes are on the crystal's structure and ground state.", "Learned potentials relaxed some other structures of this formula and put them higher, and DFT didn't calculate them, so one may still be lower.", "The ground state's bands, in r²SCAN+rVV10, touch or overlap only slightly, and that functional can close a real gap."]}, "run_times": {"this_property": ["HSE06 single point with band energies (12 atoms, 98 k-points, bands at 7 k-points): 4.4 min on 16 vCPUs (AMD EPYC).", "HSE06+SOC single point with band energies (12 atoms, 98 k-points, bands at 2 k-points): 42 min on 16 vCPUs (AMD EPYC).", "Together these used 12 vCPU-hours."]}}